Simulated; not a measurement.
{"formula": "Li8LuO6", "space_group": "R-3", "property": "electric field gradients and quadrupole couplings", "method": {"name": "r²SCAN", "program": "dft", "known_error": "In our tests on 74 crystals, none a known magnet or with a U, 83 quadrupole couplings lay typically 10% from the measured ones, but small ones can be far off, and in four salts with nearly degenerate d orbitals Fe's Mössbauer splittings were mostly 1.6 to 3 times too large."}, "notes": ["The gradients are for atoms at rest. Vzz is the tensor's principal value of largest size. A coupling is the size of eQVzz/h, for the isotope's tabulated quadrupole moment Q (Stone, IAEA, INDC(NDS)-0833, 2021). A site's number counts its element's sites in the structure's order.", "Spin–orbit coupling is left out, which can move the gradients at and beside Lu. In our tests it moved some heavy elements' by next to nothing, and Bi's in Bi₂Se₃ by over half.", "The gradients are those of the magnetic state, whose order, uneven filling of the orbitals or slight distortion can give a site a gradient or an asymmetry that the structure's symmetry forbids. Where it makes a site's atoms differ, the largest is given. An NQR line leaves out the hyperfine field of that order, which would split it.", "The remaining notes are on the crystal's structure and ground state.", "r²SCAN can give a metal moments that are too large, or that the real one lacks, and can choose the wrong order."], "caution": "Some of these results are doubtful; see the notes after them.", "values": {"sites": {"Li1": {"Vzz_1e21_V_per_m2": 0.06, "asymmetry": 0.0, "Vzz_axis": "along c", "isotope": "7Li", "quadrupole_coupling_size_MHz": 0.056, "highest_NQR_line_MHz": 0.028}, "Li2": {"Vzz_1e21_V_per_m2": -0.11, "asymmetry": 0.55, "Vzz_axis": "at 15° to its shortest bond (to O)", "isotope": "7Li", "quadrupole_coupling_size_MHz": 0.11, "highest_NQR_line_MHz": 0.058}, "Lu": {"Vzz_1e21_V_per_m2": -6.44, "asymmetry": 0.0, "isotope": "175Lu", "quadrupole_coupling_size_MHz": 543, "highest_NQR_line_MHz": 116}, "O": {"Vzz_1e21_V_per_m2": 0.68, "asymmetry": 0.9, "isotope": "17O", "quadrupole_coupling_size_MHz": 0.419, "highest_NQR_line_MHz": 0.113}}}, "structure": {"cell": {"a": 5.499, "c": 15.654}, "sites": [["Li", "6c", 0, 0, 0.3471], ["Li", "18f", 0.0178, 0.3692, 0.878], ["Lu", "3a", 0, 0, 0], ["O", "18f", 0.0094, 0.3552, 0.7504]], "relaxed_in": "r²SCAN", "starting_structure": "a calculated one from the Open Quantum Materials Database"}, "ground_state": {"method": "r²SCAN", "program": "dft", "energy_above_hull_meV_per_atom": 59, "magnetic_order": "ferromagnetic"}, "notes_on_the_results": {"notes": ["At Lu and O, a coarser mesh of k-points may change the gradient by up to a quarter, or by 0.04 × 10²¹ V/m² where it is small.", "Where the asymmetry is near 1, Vzz's sign and axis say little.", "The remaining notes are on the crystal's structure and ground state.", "The ground state's Fermi level lies about 0.3 eV below a gap of about 6.0 eV, with 1 hole between them for every 15 atoms. The crystal's carriers and moments are those of holes in its anions' p bands. A functional without exact exchange spreads such holes too far, and so can a hybrid on the same symmetric structure. A real crystal would probably trap them, on single anions or in bonds between two, and not be a magnetic metal."]}, "run_times": {"this_property": ["r²SCAN single point with electric field gradients, 2 runs (15 atoms, spin-polarised): 32 s (9×9×9 k-mesh) and 61 s (1,600 k-points) on 16 vCPUs (Intel Xeon)."]}}